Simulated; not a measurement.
{"formula": "In3SnBr5", "space_group": "P2_12_12_1", "property": "electric field gradients and quadrupole couplings", "method": {"name": "r²SCAN+rVV10", "program": "dft", "known_error": "In our tests on 74 crystals, 83 quadrupole couplings of various elements lay typically 10% from the measured ones, and within 25% four times in five, though small ones can be far off."}, "notes": ["The gradients are for atoms at rest. Vzz is the tensor's principal value of largest size. A coupling is the size of eQVzz/h, for the isotope's tabulated quadrupole moment Q (Stone, IAEA, INDC(NDS)-0833, 2021). A site's number counts its element's sites in the structure's order.", "Spin–orbit coupling is left out, which can move the gradients at and beside In and Sn. In our tests it moved some heavy elements' by next to nothing, and Bi's in Bi₂Se₃ by over half.", "The remaining notes are on the crystal's structure and ground state.", "The gap of a halide in r²SCAN+rVV10 is typically 25 to 35% too narrow, by our tests."], "caution": "Some of these results are doubtful; see the notes after them.", "values": {"sites": {"In1": {"Vzz_1e21_V_per_m2": -3.14, "asymmetry": 0.07, "isotope": "115In", "quadrupole_coupling_size_MHz": 58.5, "highest_NQR_line_MHz": 9.75}, "In2": {"Vzz_1e21_V_per_m2": 2.52, "asymmetry": 0.95, "isotope": "115In", "quadrupole_coupling_size_MHz": 47.0, "highest_NQR_line_MHz": 7.22}, "In3": {"Vzz_1e21_V_per_m2": -3.12, "asymmetry": 0.86, "isotope": "115In", "quadrupole_coupling_size_MHz": 58.2, "highest_NQR_line_MHz": 9.1}, "Sn": {"Vzz_1e21_V_per_m2": -4.22, "asymmetry": 0.64}, "Br1": {"Vzz_1e21_V_per_m2": 16.0, "asymmetry": 0.09, "Vzz_axis": "towards a neighbouring Sn", "isotope": "79Br", "quadrupole_coupling_size_MHz": 120, "highest_NQR_line_MHz": 59.9}, "Br2": {"Vzz_1e21_V_per_m2": -6.29, "asymmetry": 0.77, "Vzz_axis": "at 74° to its shortest bond (to Sn)", "isotope": "79Br", "quadrupole_coupling_size_MHz": 47.0, "highest_NQR_line_MHz": 25.7}, "Br3": {"Vzz_1e21_V_per_m2": -8.14, "asymmetry": 0.75, "Vzz_axis": "at 78° to its shortest bond (to Sn)", "isotope": "79Br", "quadrupole_coupling_size_MHz": 60.8, "highest_NQR_line_MHz": 33.1}, "Br4": {"Vzz_1e21_V_per_m2": 10.9, "asymmetry": 0.49, "Vzz_axis": "towards a neighbouring Sn", "isotope": "79Br", "quadrupole_coupling_size_MHz": 81.5, "highest_NQR_line_MHz": 42.4}, "Br5": {"Vzz_1e21_V_per_m2": 14.6, "asymmetry": 0.45, "Vzz_axis": "towards a neighbouring Sn", "isotope": "79Br", "quadrupole_coupling_size_MHz": 109, "highest_NQR_line_MHz": 56.2}}}, "structure": {"cell": {"a": 8.304, "b": 8.991, "c": 15.176}, "sites": [["In", "4a", 0.0531, 0.1057, 0.2121], ["In", "4a", 0.0888, 0.1827, 0.5238], ["In", "4a", 0.2145, 0.6994, 0.4456], ["Sn", "4a", 0.0638, 0.5478, 0.7], ["Br", "4a", 0.0825, 0.8346, 0.6299], ["Br", "4a", 0.101, 0.005, 0.9801], ["Br", "4a", 0.1073, 0.4703, 0.1027], ["Br", "4a", 0.2315, 0.1774, 0.7311], ["Br", "4a", 0.2474, 0.3362, 0.3427]], "relaxed_in": "r²SCAN+rVV10", "starting_structure": "a calculated one from the Materials Cloud three-dimensional crystals database, as copied in the data set Massive Atomic Diversity"}, "ground_state": {"method": "r²SCAN+rVV10", "program": "dft", "energy_above_hull_meV_per_atom": 15, "magnetic_order": "none"}, "notes_on_the_results": {"notes": ["By Löwdin's projections, Br1's p orbital along the axis of Vzz holds 1.67 electrons, and the two across it 1.82 each on average; Br4's p orbital along the axis of Vzz holds 1.71 electrons, and the two across it 1.81 each on average; Br5's p orbital along the axis of Vzz holds 1.68 electrons, and the two across it 1.83 each on average. These counts move charge from anions to cations, so they compare only between sites with like neighbours, and to about 0.03 electron. In our tests an imbalance of under 0.2 electron followed the gradient poorly.", "Where the asymmetry is near 1, Vzz's sign and axis say little."]}, "run_times": {"this_property": ["r²SCAN+rVV10 single point with electric field gradients (36 atoms, 36 k-points): 36 s on 16 vCPUs (AMD EPYC).", "r²SCAN+rVV10 single point (36 atoms, 36 k-points): 51 s on 16 vCPUs (AMD EPYC).", "Together these used 23 vCPU-minutes."]}}